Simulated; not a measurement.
{"formula": "ZnNi9O10", "space_group": "P-1", "property": "band gap and magnetic moments under pressure", "method": {"name": "r²SCAN+U (U = 2.4 eV on Ni), from cells of slightly less and more volume with the shape and atoms relaxed, at 0 K", "program": "dft", "known_error": "In our tests of r²SCAN on nine mostly stiff crystals without moments, the gap's dE/d ln V was on average 1.0 eV from the measured one and its dE/dP 7 meV per GPa, though a soft crystal's error per GPa can be many times that, and those tests say nothing of a magnet's slopes."}, "notes": ["The remaining notes are on the crystal's structure and ground state.", "In our tests on oxides of divalent Mn or Ni, the gap in r²SCAN with a U was mostly too narrow, by up to 1.8 eV.", "r²SCAN+U can choose the wrong magnetic order, or give one to a crystal that really has none."], "structure": {"cell": {"a": 5.137, "b": 5.924, "c": 6.625, "alpha": 102.82, "beta": 97.42, "gamma": 106.81}, "sites": [["Zn", "1a", 0, 0, 0], ["Ni", "1c", 0, 0.5, 0], ["Ni", "2i", 0.2002, 0.4004, 0.4005], ["Ni", "2i", 0.2008, 0.8998, 0.3998], ["Ni", "2i", 0.3988, 0.3, 0.7992], ["Ni", "2i", 0.3998, 0.7996, 0.7998], ["O", "2i", 0.0995, 0.4504, 0.7002], ["O", "2i", 0.1006, 0.9493, 0.6976], ["O", "2i", 0.3017, 0.3524, 0.101], ["O", "2i", 0.3025, 0.849, 0.1009], ["O", "2i", 0.5002, 0.7497, 0.5009]], "relaxed_in": "r²SCAN+U (U = 2.4 eV on Ni)", "starting_structure": "a calculated one from the Materials Project"}, "values": {"gap_slope_with_pressure_meV_per_GPa": 27.1, "gap_slope_with_log_volume_eV": -5.71, "least_direct_gap_slope_with_log_volume_eV": null, "log_moment_slope_with_log_volume": 0.12, "hydrostatic_bulk_modulus_GPa": 211}, "ground_state": {"method": "r²SCAN+U", "program": "dft", "energy_above_hull_meV_per_atom": 13, "band_gap_eV": 3.04, "magnetic_order": "ferrimagnetic"}, "notes_on_the_results": {"notes": ["With 2% less and more volume (steps of 0.02 in ln V), and the shape and atoms relaxed, in the same magnetic order, the pressure changes by +4.40 and −4.03 GPa, which is a bulk modulus of 211 GPa. Each 1% of volume changes a by 0.33%, b by 0.34% and c by 0.34%, and the angles too.", "The r²SCAN+U gap changes by +115 meV when squeezed and by −113 meV when stretched, so dE/d ln V is −5.71 eV and dE/dP is 27.1 meV per GPa.", "The least direct gap is given no slope, since the cell folds the bands of a smaller one.", "The integral of the spin density's size, which is 0.82 μB per atom, changes by −0.24% when squeezed and by +0.23% when stretched, so d ln m/d ln V is 0.12. The net moment doesn't change."]}, "run_times": {"this_property": ["r²SCAN+U relaxation in a fixed cell, 9 runs (20 atoms, 240 k-points, spin-polarised): from 40 s (1 step) to 87 s (3 steps) on 16 vCPUs (AMD EPYC), summing to 9.8 min.", "r²SCAN+U single point with band energies, 3 runs (20 atoms, 240 k-points, spin-polarised): from 38 s (bands at 109 k-points) to 44 s (bands at 108 k-points) on 16 vCPUs (AMD EPYC), summing to 2.1 min.", "Together these used 3.2 vCPU-hours."]}}